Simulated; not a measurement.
{"material": "amorphous SiO₂/largely crystalline HfO₂ with an oxide layer of 50% Po and 50% Ti", "family": "dipole layers between amorphous silica and largely crystalline hafnia", "design": {"dopant": "Po", "codopant": "Ti", "share": 50}, "added_cations_1e14_per_cm2": {"Po": 3.63, "Ti": 3.63}, "method": "Learned potentials made this structure. NEP89 quenched the two films, and PET-MAD relaxed them, and then, with every mass set to 25 u, melted the middle of the stack at 5000 K, held it at 3200 K for 4.5 ps, cooled it to 1400 K in 9 ps and then to 100 K, and relaxed it. r²SCAN at 500 eV (PAW, Γ point, dipole correction) then relaxed it for up to 12 steps, towards 0.12 eV/Å. Atoms tagged 0 stayed where the potentials put them, and those tagged 2 moved as one body. The undoped stacks' and crystalline oxides' values were calculated beforehand in the DFT code, with the same PAW files. A threshold shift is the vacuum step of a blank, which is the same stack with a layer of HfO₂, less this stack's.", "check_against_measurements": "This method missed its check: for six elements, differences between mean shifts were 0.32 V off, where 0.25 was allowed and predicting no change gives 0.44. That supports a large change's direction, and not its size. The other quantities are unchecked. No measured shift was compared for Po. Measured with Ti alone, in other stacks: about +0.25 V for 1 nm of its oxide (Maeng et al., Applied Physics Letters 96, 082905, 2010).", "limits": "There is no silicon channel, gate metal or fixed charge, and the layer was put at the interface by hand. The potentials have no explicit long-range electrostatics. PET-MAD's energies favour large dipoles more than r²SCAN's do, so it probably exaggerates differences between layers. The slab's free faces can set its gap. The melt's height is fixed by an assumed volume for each oxide, which the added thickness mostly repeats.", "note": "This is one small glass. Its step scatters from glass to glass by 0.6 to 1.2 V, depending on the layer, so only the mean of many is a prediction. A state's shares are as the DFT code divides it among the atoms, and another division would give other shares.", "zero_of_the_shifts": "The blank only adds HfO₂ to HfO₂, which should shift nothing, yet its vacuum step lies 0.26 ± 0.05 V from that of the stack with no layer, for an unknown cause. So the zero of these shifts is unsure by about that much, and those from the blank were mostly more negative than the measured ones.", "threshold_shift_of_all_cells_V": {"mean": -0.823, "standard_error": 0.069, "cells": 125, "mean_from_the_stack_with_no_layer": -0.55}, "r2SCAN": {"vacuum_step_hafnia_less_silica_eV": -0.841, "slab_gap_eV": 3.079, "highest_filled_state_shares": {"O": 0.94, "Si": 0.0, "Hf": 0.04, "Ti": 0.01, "Po": 0.01}, "lowest_empty_state_shares": {"O": 0.19, "Si": 0.0, "Hf": 0.03, "Ti": 0.77, "Po": 0.02}, "threshold_shift_V": -0.166, "largest_force_left_eV_per_angstrom": 0.096, "dopants": {"Po": {"effective_coordination_number": 4.51, "oxygen_bond_angstrom": 2.161, "share_of_its_oxygens_on_Si": 0.25, "share_of_its_oxygens_on_Hf": 0.56}, "Ti": {"effective_coordination_number": 4.64, "oxygen_bond_angstrom": 1.909, "share_of_its_oxygens_on_Si": 0.0, "share_of_its_oxygens_on_Hf": 0.89}}, "Si_O_Si_bridges": 45, "oxygens_on_one_Si": 6, "O_O_bonds": 0}, "structure_from_the_learned_potentials": {"cell_angstrom": [10.5, 10.5, 29.0], "elements": "O Si O Si O O O O O O Si O Si O O O O Si O Si O O O Si O O Si O O O O Si Si Si O O Si O Si O O O O O O O Si Si Si O Si O Si Si O Si O O O O Si O Si Si O O O O O O Si O O Hf O O Hf Hf Hf Hf O Hf O O Hf O Hf Hf Hf Hf O Hf O O O Hf O O Hf Hf O O O O O O O O O O O Hf Hf O O O O O Hf O Hf Hf O Hf Hf O O O Hf O O O O O O O Hf O O O O O O O O O Ti O Ti O O O O O O Po O Po O O Po Ti O O O Po O Ti", "tags": "011100111010010010100100011001100000111000110001110100000111101111111011211212222112122221111221122112222122121211212221211211122221121111121211111111111111111111111111", "positions_angstrom": [[3.092, 1.121, 7.413], [0.516, 7.616, 11.761], [5.2, 6.002, 9.785], [6.492, 9.321, 10.905], [2.183, 6.984, 5.621], [3.866, 6.94, 7.662], [1.798, 2.268, 9.361], [10.289, 7.509, 10.279], [2.146, 0.973, 11.66], [9.058, 6.115, 8.331], [1.397, 10.188, 10.982], [5.565, 9.463, 7.254], [1.804, 0.98, 8.378], [0.294, 4.984, 9.732], [3.583, 2.873, 5.598], [0.832, 9.074, 6.26], [8.604, 1.481, 10.31], [8.568, 6.41, 6.82], [1.819, 10.204, 9.397], [7.041, 9.083, 7.816], [3.903, 4.361, 7.896], [10.124, 7.831, 13.054], [1.005, 6.893, 7.933], [4.42, 4.039, 6.381], [9.868, 6.897, 5.931], [8.695, 4.086, 12.597], [5.61, 1.808, 10.782], [9.535, 0.22, 5.252], [8.294, 2.97, 7.881], [1.996, 3.71, 11.413], [5.784, 7.995, 11.507], [8.001, 0.454, 5.784], [0.483, 0.132, 5.986], [3.167, 1.306, 5.807], [6.786, 10.088, 5.047], [8.024, 4.979, 6.198], [5.384, 6.391, 11.383], [7.886, 4.016, 10.147], [9.565, 4.215, 13.945], [7.524, 7.674, 7.062], [7.779, 2.079, 5.606], [0.487, 0.898, 7.433], [6.925, 8.969, 9.389], [0.647, 4.107, 13.883], [7.997, 10.326, 7.314], [5.934, 3.531, 6.588], [3.774, 6.914, 6.018], [7.849, 2.592, 9.381], [2.53, 2.29, 10.811], [1.708, 8.737, 11.612], [7.532, 3.424, 6.53], [6.688, 5.544, 11.925], [3.947, 5.738, 8.769], [5.308, 9.598, 5.657], [4.627, 8.132, 5.306], [0.841, 7.464, 6.409], [4.285, 0.281, 5.24], [6.309, 2.045, 9.335], [5.607, 0.198, 11.077], [10.331, 10.404, 11.226], [8.876, 0.463, 11.584], [4.343, 5.45, 5.553], [10.422, 6.427, 9.07], [7.383, 4.104, 11.673], [5.963, 1.823, 14.714], [1.256, 6.141, 11.883], [4.116, 2.372, 10.696], [2.711, 5.723, 9.769], [8.697, 1.088, 13.047], [1.712, 0.873, 5.175], [1.575, 5.093, 10.677], [6.399, 2.783, 11.861], [3.829, 3.159, 21.947], [4.38, 2.966, 19.825], [0.434, 2.886, 18.815], [9.03, 8.406, 23.901], [3.368, 9.77, 16.29], [10.326, 3.154, 23.529], [2.415, 8.407, 22.428], [5.078, 3.155, 23.531], [6.55, 10.155, 22.139], [1.904, 1.487, 18.212], [5.056, 8.612, 19.894], [9.079, 6.654, 21.943], [9.113, 6.681, 19.774], [9.029, 1.408, 23.901], [10.326, 6.654, 23.529], [10.328, 10.154, 23.53], [7.663, 1.405, 22.426], [9.183, 9.982, 19.872], [8.26, 1.466, 20.088], [1.585, 4.873, 18.668], [4.159, 6.013, 12.324], [9.078, 10.154, 21.944], [3.78, 8.408, 23.905], [4.799, 6.227, 16.526], [0.47, 6.856, 18.021], [3.78, 4.912, 23.905], [2.414, 4.908, 22.43], [4.193, 6.636, 19.797], [9.194, 5.67, 14.657], [0.97, 4.905, 23.951], [3.78, 1.408, 23.904], [9.03, 4.907, 23.902], [1.301, 6.657, 22.14], [3.108, 6.272, 18.082], [9.08, 3.155, 21.943], [6.223, 8.404, 23.949], [2.986, 3.294, 18.388], [6.552, 3.154, 22.14], [3.187, 5.64, 15.444], [5.078, 10.154, 23.53], [9.275, 3.406, 19.899], [3.025, 10.08, 18.353], [6.222, 1.405, 23.952], [3.468, 3.011, 13.879], [1.301, 3.155, 22.142], [1.301, 10.157, 22.141], [7.664, 4.905, 22.426], [7.953, 8.368, 20.368], [2.413, 1.406, 22.43], [9.802, 2.916, 16.819], [10.378, 8.297, 19.933], [7.663, 8.406, 22.426], [1.409, 8.674, 18.683], [2.676, 5.055, 20.355], [5.315, 0.983, 19.797], [3.829, 10.156, 21.946], [5.077, 6.654, 23.529], [6.55, 6.655, 22.139], [3.83, 6.658, 21.945], [3.368, 1.368, 16.58], [5.75, 0.104, 17.247], [0.972, 8.405, 23.953], [2.773, 1.422, 20.264], [10.481, 5.112, 19.933], [7.76, 1.194, 14.837], [0.49, 10.492, 18.935], [8.007, 10.086, 18.313], [0.972, 1.404, 23.953], [5.241, 4.846, 19.876], [6.222, 4.904, 23.951], [3.763, 0.014, 14.465], [6.117, 2.893, 18.622], [5.645, 6.679, 18.318], [2.603, 8.292, 20.254], [4.161, 1.687, 14.923], [5.943, 4.668, 16.828], [4.136, 10.083, 19.996], [8.477, 3.752, 18.136], [7.475, 9.643, 15.151], [4.677, 8.331, 16.437], [1.711, 8.678, 16.541], [8.99, 3.042, 14.936], [8.063, 6.317, 18.176], [0.466, 6.668, 15.958], [0.47, 4.647, 16.771], [2.733, 4.869, 13.616], [6.532, 6.966, 15.413], [7.903, 4.912, 20.349], [8.153, 7.542, 14.187], [6.849, 1.238, 18.307], [7.893, 9.643, 11.64], [9.281, 7.914, 15.885], [8.077, 1.605, 16.802], [6.789, 8.774, 17.03], [0.661, 1.54, 16.646], [6.739, 4.948, 18.435]]}, "structure_after_r2SCAN": {"cell_angstrom": [10.5, 10.5, 29.0], "elements": "O Si O Si O O O O O O Si O Si O O O O Si O Si O O O Si O O Si O O O O Si Si Si O O Si O Si O O O O O O O Si Si Si O Si O Si Si O Si O O O O Si O Si Si O O O O O O Si O O Hf O O Hf Hf Hf Hf O Hf O O Hf O Hf Hf Hf Hf O Hf O O O Hf O O Hf Hf O O O O O O O O O O O Hf Hf O O O O O Hf O Hf Hf O Hf Hf O O O Hf O O O O O O O Hf O O O O O O O O O Ti O Ti O O O O O O Po O Po O O Po Ti O O O Po O Ti", "tags": "011100111010010010100100011001100000111000110001110100000111101111111011211212222112122221111221122112222122121211212221211211122221121111121211111111111111111111111111", "positions_angstrom": [[3.092, 1.121, 7.413], [0.598, 7.601, 11.762], [5.23, 6.003, 9.753], [6.544, 9.343, 10.919], [2.183, 6.984, 5.621], [3.866, 6.94, 7.662], [1.84, 2.258, 9.375], [10.326, 7.472, 10.303], [2.203, 0.946, 11.65], [9.058, 6.115, 8.331], [1.453, 10.165, 10.966], [5.565, 9.463, 7.254], [1.804, 0.98, 8.378], [0.328, 4.969, 9.736], [3.583, 2.873, 5.598], [0.832, 9.074, 6.26], [8.646, 1.424, 10.295], [8.568, 6.41, 6.82], [1.844, 10.193, 9.376], [7.041, 9.083, 7.816], [3.903, 4.361, 7.896], [10.259, 7.854, 13.079], [1.005, 6.893, 7.933], [4.42, 4.039, 6.381], [9.868, 6.897, 5.931], [8.779, 4.15, 12.695], [5.675, 1.851, 10.83], [9.535, 0.22, 5.252], [8.294, 2.97, 7.881], [2.039, 3.693, 11.435], [5.818, 8.008, 11.484], [8.001, 0.454, 5.784], [0.483, 0.132, 5.986], [3.167, 1.306, 5.807], [6.786, 10.088, 5.047], [8.024, 4.979, 6.198], [5.476, 6.396, 11.34], [8.064, 3.973, 10.207], [9.714, 4.297, 14.009], [7.524, 7.674, 7.062], [7.779, 2.079, 5.606], [0.487, 0.898, 7.433], [6.952, 9.006, 9.392], [0.806, 4.249, 13.917], [7.997, 10.326, 7.314], [5.934, 3.531, 6.588], [3.774, 6.914, 6.018], [7.913, 2.582, 9.4], [2.579, 2.28, 10.822], [1.797, 8.711, 11.571], [7.532, 3.424, 6.53], [6.804, 5.578, 11.854], [3.947, 5.738, 8.769], [5.308, 9.598, 5.657], [4.627, 8.132, 5.306], [0.841, 7.464, 6.409], [4.285, 0.281, 5.24], [6.352, 2.108, 9.378], [5.687, 0.237, 11.111], [10.39, 10.366, 11.227], [8.942, 0.444, 11.593], [4.343, 5.45, 5.553], [10.432, 6.408, 9.074], [7.505, 4.126, 11.71], [6.247, 1.871, 14.818], [1.328, 6.124, 11.9], [4.168, 2.392, 10.752], [2.736, 5.71, 9.791], [8.82, 1.092, 13.054], [1.712, 0.873, 5.175], [1.602, 5.068, 10.697], [6.478, 2.832, 11.897], [4.287, 3.222, 22.018], [4.77, 3.047, 19.894], [0.803, 2.948, 18.876], [9.488, 8.468, 23.973], [3.661, 9.816, 16.332], [10.785, 3.217, 23.601], [2.873, 8.469, 22.5], [5.537, 3.217, 23.603], [7.008, 10.217, 22.211], [2.257, 1.552, 18.272], [5.459, 8.71, 19.875], [9.537, 6.716, 22.015], [9.514, 6.746, 19.845], [9.487, 1.47, 23.973], [10.784, 6.716, 23.601], [10.786, 10.216, 23.602], [8.122, 1.467, 22.497], [9.568, 10.051, 19.949], [8.676, 1.529, 20.167], [1.962, 4.906, 18.758], [4.281, 5.973, 12.309], [9.537, 10.216, 22.016], [4.239, 8.47, 23.976], [5.065, 6.279, 16.567], [0.801, 6.929, 18.113], [4.238, 4.974, 23.977], [2.872, 4.97, 22.501], [4.578, 6.725, 19.851], [9.351, 5.711, 14.774], [1.429, 4.967, 24.023], [4.238, 1.47, 23.976], [9.488, 4.969, 23.974], [1.76, 6.719, 22.212], [3.461, 6.324, 18.135], [9.538, 3.218, 22.015], [6.681, 8.466, 24.021], [3.363, 3.346, 18.454], [7.01, 3.217, 22.212], [3.48, 5.785, 15.364], [5.536, 10.216, 23.602], [9.642, 3.465, 19.955], [3.369, 10.15, 18.4], [6.68, 1.467, 24.024], [3.694, 3.069, 13.95], [1.759, 3.218, 22.214], [1.759, 10.219, 22.213], [8.123, 4.967, 22.498], [8.361, 8.415, 20.431], [2.872, 1.469, 22.502], [10.148, 2.981, 16.849], [10.783, 8.372, 20.04], [8.122, 8.468, 22.498], [1.782, 8.734, 18.779], [3.1, 5.112, 20.409], [5.708, 1.061, 19.911], [4.287, 10.218, 22.018], [5.536, 6.716, 23.601], [7.008, 6.717, 22.211], [4.288, 6.72, 22.017], [3.701, 1.422, 16.617], [6.097, 0.169, 17.375], [1.43, 8.468, 24.025], [3.18, 1.486, 20.32], [10.873, 5.161, 20.002], [8.028, 1.201, 14.928], [0.853, 10.553, 18.991], [8.322, 10.097, 18.426], [1.43, 1.467, 24.025], [5.639, 4.938, 19.908], [6.68, 4.966, 24.023], [4.045, 0.052, 14.505], [6.506, 2.95, 18.712], [6.004, 6.79, 18.336], [3.021, 8.34, 20.31], [4.435, 1.736, 14.954], [6.2, 4.722, 16.918], [4.528, 10.181, 20.051], [8.849, 3.822, 18.182], [7.742, 9.678, 15.263], [4.966, 8.403, 16.56], [2.018, 8.7, 16.612], [9.257, 3.061, 14.987], [8.428, 6.396, 18.243], [0.758, 6.746, 16.079], [0.834, 4.723, 16.831], [2.909, 4.895, 13.624], [6.79, 7.037, 15.551], [8.308, 4.985, 20.409], [8.388, 7.612, 14.349], [7.222, 1.278, 18.376], [7.948, 9.633, 11.661], [9.564, 7.972, 15.989], [8.452, 1.62, 16.876], [7.056, 8.779, 17.218], [1.018, 1.614, 16.694], [7.098, 5.028, 18.482]]}, "run_times": ["melt and quench of 2 cells with the learned potential PET-MAD, 64 runs (168 atoms): 2,137 to 4,847 s each on 4 vCPUs (AMD EPYC, Intel Xeon).", "r²SCAN relaxation, 127 runs (168 atoms): 443 to 2,405 s each on 16 vCPUs (AMD EPYC, Intel Xeon).", "HSE06 single point, 4 runs (168 atoms): 873 to 1,854 s each on 16 vCPUs (AMD EPYC, Intel Xeon)."]}